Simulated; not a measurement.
{"formula": "Ta3Ni20B6", "space_group": "Fm-3m", "property": "dilute substitutional solute", "of": {"solute": "Zn"}, "method": {"name": "r²SCAN supercell, relaxed in a fixed cell and corrected for its strain", "program": "dft", "known_error": "In pure non-magnetic metals, plain r²SCAN missed 22 measured heats of solution by 0.13 eV on average and up to 0.5, 32 changes of volume by 0.6 Å³ and up to 3.8, with transition metals' the worst, and 18 bindings with a vacancy by 0.07 eV and up to 0.2, and all three heats at saturation were 0.3 to 0.7 eV too high; no compound was checked."}, "notes": ["One atom of Zn took the place of one of Ta or Ni or B in a supercell of 116 atoms that repeats every 10.5 Å, and the atoms were relaxed in the fixed cell. Each of five unlike sites was calculated.", "An element's sites are numbered in the order in which the structure lists them.", "The values leave out spin–orbit coupling."], "structure": {"cell": {"a": 10.493}, "sites": [["Ta", "4a", 0, 0, 0], ["Ta", "8c", 0.25, 0.25, 0.25], ["Ni", "32f", 0.3842, 0.3842, 0.3842], ["Ni", "48h", 0, 0.1717, 0.1717], ["B", "24e", 0.2673, 0, 0]], "relaxed_in": "r²SCAN", "starting_structure": "a calculated one from the Materials Project"}, "values": {"replaces": "Ta", "site": ["Ta", "4a", 0, 0, 0], "heat_of_solution_from_its_element_eV": -0.56, "chemical_potential_of_the_replaced_atom_for_that_heat_from_its_element_eV": -1.67, "heat_of_solution_at_saturation_eV": 0.07, "change_of_volume_Å3_per_solute_atom": -3.5}, "ground_state": {"method": "r²SCAN", "program": "dft", "energy_above_hull_meV_per_atom": 0, "magnetic_order": "none"}, "notes_on_the_results": {"notes": ["Its heat of solution on Ta1 is −0.56 eV, counted from hcp Zn (space group P6_3/mmc), so dissolving it gives off heat. That is for the growth of the host that favours the solute most, with a chemical potential, counted from the element at 0 K, of −1.67 eV for Ta, in equilibrium with solid Ta₂Ni₂₁B₆ from the Materials Project and solid Ni₃B from the Materials Project. The heat would be −0.40 eV on Ta2, 0.31 eV on Ni2, 0.74 eV on Ni1 and 1.28 eV on B, in the growth that favours each. So those differences needn't be site preferences. The Zn prefers the site of Ta1 to that of Ni2 by 0.95 eV where the host is grown poorest in Ta, the site of Ta1 to that of Ni2 by 0.68 eV where it is poorest in Ni, and the site of Ta1 to that of Ni2 by 0.74 eV where it is poorest in B. At saturation the heat on Ta1 is 0.07 eV, with chemical potentials, counted from the elements at 0 K, of −0.54 eV for Zn and −1.58 eV for Ta, in equilibrium with solid Ni₂₀Zn₃B₆ from the Materials Project. The higher the heat at saturation, the less dissolves.", "With the Zn on Ta1, relaxing moves the nearest atoms: 12 Ni by 0.03 Å inwards; 6 B by 0.03 Å outwards. The Zn stays on the site, and as nearest neighbours has 12 Ni at 2.52 Å and 6 B at 2.84 Å. By the cell's stress and the host's bulk modulus, each atom of Zn would shrink the crystal by 3.5 Å³, or 35% of a mean atom's volume. This state has no moments, and no run started with one on the solute.", "On Ta2 the Zn would change the volume by −1.8 Å³, and has 16 Ni at 2.42 to 2.89 Å. On Ni2 it would change the volume by +2.7 Å³, and has 2 B at 2.19 Å and 9 Ni at 2.29 to 2.59 Å. On Ni1 it would change the volume by +3.2 Å³, and has 3 B at 2.23 Å, 9 Ni at 2.43 to 2.59 Å and 1 Ta at 2.60 Å. On B it would change the volume by +10.7 Å³, and has 8 Ni at 2.26 Å.", "No site between the atoms was calculated. Each cell was relaxed again after the Zn had been pushed 0.3 Å off its place, so that no symmetry could hold it. That gained no more than 0.02 eV. A lower form may still have been missed. Zero-point motion and the entropy of vibrations are left out."]}, "run_times": {"this_property": ["Choice of a supercell, 2 runs: 1 s each on 16 vCPUs (AMD EPYC).", "r²SCAN single point, 13 runs: from 10 s (29 atoms, 8×8×8 k-mesh) to 6.4 min (116 atoms, 128 k-points) on 16 vCPUs, summing to 31 min.", "r²SCAN relaxation in a fixed cell, 15 runs (116 atoms, 3×3×3 k-mesh): from 26 s (4 steps) to 6.1 min (5 steps) on 16 vCPUs, summing to 43 min.", "Together these used 20 vCPU-hours.", "Its runs, timed or not, include those on the perfect crystal, but not any shared ones behind its elements' energies and its competing phases."]}}